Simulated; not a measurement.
{"formula": "RbFeOsO6", "space_group": "P312", "property": "Bader charges", "method": {"name": "r²SCAN+U (U = 2.5 eV on Fe), with Bader's analysis of the density", "program": "our DFT code", "known_error": "In our tests on over 100 crystals, our DFT code's and VASP's mean charges of an element differed by 0.01 e in the median, and by about 0.3 e at most, in perchlorates, where our DFT code's match a calculation with all the electrons."}, "notes": ["A Bader charge is not an oxidation state: in a salt it's usually smaller, and in an alloy it also counts how the atoms share the space.", "Our own script averages the atoms' charges, and gives any maximum of the density on a bond between two like atoms of a non-metal or metalloid to those atoms.", "The values leave out spin–orbit coupling.", "The remaining notes are on the crystal's structure and ground state.", "In our tests on oxides, the gap in r²SCAN with a U missed measured ones by 0.5 eV on average, and was about as often too wide as too narrow.", "r²SCAN+U can choose the wrong magnetic order, or give one to a crystal that really has none."], "values": {"mean_charges_e": {"Rb": 0.92, "Fe": 1.94, "Os": 2.94, "O": -0.97}, "mean_basin_volumes_Å3": {"Rb": 27.3, "Fe": 7.8, "Os": 9.1, "O": 15.8}}, "structure": {"cell": {"a": 5.229, "c": 6.152}, "sites": [["Rb", "1a", 0, 0, 0], ["Fe", "1d", "1/3", "2/3", 0.5], ["Os", "1f", "2/3", "1/3", 0.5], ["O", "6l", 0.412, 0.022, 0.6752]], "relaxed_in": "r²SCAN+U (U = 2.5 eV on Fe)", "starting_structure": "a calculated one from the Alexandria database"}, "ground_state": {"method": "r²SCAN+U", "program": "our DFT code", "energy_above_hull_meV_per_atom": 115, "magnetic_order": "antiferromagnetic"}, "notes_on_the_results": {"notes": ["The basins leave out 5% of the cell, where the density is under 0.001 electrons per bohr³."]}, "run_times": {"this_property": ["Our DFT code, r²SCAN+U single point with Bader charges (18 atoms, 162 k-points, spin-polarised): 39 s on 16 vCPUs (Intel Xeon)."]}}